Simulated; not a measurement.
{"formula": "Ta3FeRu2", "space_group": "Cmmm", "property": "relaxed structure and formation energy", "method": {"name": "r²SCAN", "program": "our DFT code", "known_error": "On magnetic metals in our tests, it missed measured formation enthalpies by 0.08 eV per atom and volumes by 2% on average. Its competing phases and elements may have used any of our builds. Put on one zero, their energies agreed within 0.13 meV per atom in nine of ten, but about one magnetic run in fifty ended in another state."}, "notes": ["A learned potential took the relaxation's first steps, and DFT finished it. No distortion of lower symmetry was looked for, except any that an order of spins or orbitals brings, so the crystal may be unstable against one.", "The values with spin–orbit coupling rest on a further run, with no atom moved and the spins started along c. All the others leave it out. In our tests on six compounds, our DFT code and VASP differed by 0.01 eV per atom on average in the coupling's effect on the formation energy.", "The hull is built from a list of measured and predicted phases of these elements, in the same method. Most of those were relaxed by a learned potential and then loosely by DFT, which in a few left the potential's cell as it was.", "In our tests the cohesive energies of 22 transition metals missed by 0.4 eV per atom on average, and a compound carries its elements' errors in proportion.", "The states at the Fermi level are averaged over about 0.1 eV.", "A label such as Ta1 counts that element's sites, in the structure's order.", "The formation energy is relative to bcc Ta, ferromagnetic bcc Fe and hcp Ru.", "Our list of phases has no other structure of this formula, so none was compared.", "r²SCAN puts the magnetic metals Cr, Fe and Co too low in energy beside many of their compounds, so one that has been made can seem unstable, most of all where that element is among its competing phases. In our tests, the formation energies of CoSb, Co₂P, Zr₂Co, HfCo₂, FeGe, FeSi and Cr₃Si lay about 0.1 to 0.2 eV per atom above measured ones, but those of Pt's alloys with Cr or Fe (CrPt₃, FePt, FePt₃ and Fe₃Pt) lay about as far below.", "r²SCAN can give a metal moments that are too large, or that the real one lacks, and can choose the wrong order."], "caution": "Some of these results are doubtful; see the notes after them.", "values": {"formation_energy_eV_per_atom": -0.3, "energy_above_hull_meV_per_atom": 23, "cohesive_energy_eV_per_atom": 7.15, "band_gap_eV": 0.0, "states_at_fermi_level_per_eV_per_atom": 0.41, "unenhanced_sommerfeld_coefficient_mJ_per_K2_per_mol_of_atoms": 0.96, "density_g_per_cm3": 14.44, "volume_Å3_per_atom": 15.35, "magnetic_order": "antiferromagnetic", "kind_of_order_is_decided_in_this_method": false, "net_moment_μB_per_formula_unit": 0.0, "formation_energy_with_spin_orbit_eV_per_atom": -0.311, "band_gap_with_spin_orbit_eV": 0.0, "states_at_fermi_level_with_spin_orbit_per_eV_per_atom": 0.42, "dimensions_of_bonding": 3, "is_polar": false, "nearest_neighbours_Å": {"Ta–Fe": 2.67, "Ta–Ru": 2.7}, "neighbours": {"Ta1": "2 Fe at 2.67 Å, 6 Ru (2 at 2.70, 2 at 2.72 and 2 at 2.73 Å) and 6 Ta (1 at 3.12, 4 at 3.14 and 1 at 3.22 Å)", "Ta2": "3 Fe (1 at 2.67 and 2 at 2.68 Å), 5 Ru at 2.71 to 2.79 Å and 6 Ta (3 at 3.05, 2 at 3.14 and 1 at 3.30 Å)", "Fe": "8 Ta (4 at 2.67 and 4 at 2.68 Å), 4 Ru (2 at 3.08 and 2 at 3.17 Å) and 2 Fe at 3.16 Å", "Ru1": "8 Ta (4 at 2.70 and 4 at 2.71 Å), 4 Fe at 3.08 Å and 2 Ru at 3.17 Å", "Ru2": "8 Ta (4 at 2.73 and 4 at 2.79 Å) and 6 Ru (4 at 3.10 and 2 at 3.17 Å)", "Ru3": "8 Ta (4 at 2.72 and 4 at 2.75 Å), 4 Ru (2 at 3.10 and 2 at 3.13 Å) and 2 Fe at 3.17 Å"}, "lowest_mixture_of_other_formulas": [{"formula": "TaRu", "space_group": "P2/m", "share_of_atoms": 0.583, "formation_energy_eV_per_atom": -0.429, "structure_is_from": "our own calculations"}, {"formula": "TaFe2", "space_group": "P6_3/mmc", "share_of_atoms": 0.25, "formation_energy_eV_per_atom": -0.083, "structure_is_from": "the Materials Project"}, {"formula": "Ta3Ru", "space_group": "P4/mmm", "share_of_atoms": 0.167, "formation_energy_eV_per_atom": -0.313, "structure_is_from": "Alexandria"}], "energy_above_that_mixture_meV_per_atom": 23}, "structure": {"cell": {"a": 4.396, "b": 13.212, "c": 6.344}, "sites": [["Ta", "4k", 0, 0, 0.2459], ["Ta", "8n", 0, 0.33, 0.24], ["Fe", "4i", 0, 0.1638, 0], ["Ru", "2b", 0.5, 0, 0], ["Ru", "2c", 0.5, 0, 0.5], ["Ru", "4j", 0, 0.1659, 0.5]], "relaxed_in": "r²SCAN", "before_relaxation": {"source": "a calculated one from the Alexandria database", "space_group": "Cmmm", "cell": {"a": 4.409, "b": 13.255, "c": 6.402}, "sites": [["Ta", "4k", 0, 0, 0.2457], ["Ta", "8n", 0, 0.3298, 0.2392], ["Fe", "4i", 0, 0.1633, 0], ["Ru", "2b", 0.5, 0, 0], ["Ru", "2c", 0.5, 0, 0.5], ["Ru", "4j", 0, 0.1658, 0.5]]}}, "notes_on_the_results": {"notes": ["The magnetic order is undecided, since the lowest states are too close to rank with confidence."]}, "run_times": {"relaxation_and_ground_state": ["The learned potential PET-OMat, first guess at the structure, which DFT may not use (12 atoms): 12 s on 4 vCPUs (AMD EPYC).", "Our DFT code, r²SCAN single point, 4 runs (12 atoms): from 26 s (270 k-points, light settings) to 61 s (192 k-points, spin-polarised, light settings) on 4 vCPUs (Intel Xeon), summing to 2.8 min.", "Our DFT code, r²SCAN single point, 24 runs (spin-polarised): from 13 s (12 atoms, 324 k-points, light settings) to 96 s (24 atoms, 270 k-points) on 16 vCPUs (Intel Xeon), summing to 15 min.", "Our DFT code, r²SCAN relaxation, 4 runs (spin-polarised): from 24 s (12 atoms, 192 k-points, 5 steps) to 2.2 min (24 atoms, 270 k-points, 4 steps) on 16 vCPUs (Intel Xeon), summing to 4.5 min.", "Our DFT code, r²SCAN single point with band energies (24 atoms, 270 k-points, bands at 188 k-points, spin-polarised): 1.8 min on 16 vCPUs (Intel Xeon).", "Our DFT code, r²SCAN single point with density of states (24 atoms, 75 k-points, 600-point k-mesh for the density of states, spin-polarised): 92 s on 16 vCPUs (Intel Xeon).", "Our DFT code, r²SCAN+SOC single point with density of states (24 atoms, 75 k-points, 600-point k-mesh for the density of states): 7.4 min on 16 vCPUs (Intel Xeon).", "Together these used 8.3 vCPU-hours."]}}